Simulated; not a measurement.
{"formula": "BaHo2CuO5", "space_group": "Pnma", "property": "magnetic ordering temperature, exchange couplings and magnons", "method": {"name": "r²SCAN+U (U = 3 eV on Cu) fit to collinear orders' energies, with a classical Monte Carlo", "program": "Our DFT code and UppASD 6.0.2", "known_error": "Our tests had too few crystals with such spins to give its error."}, "notes": ["The couplings are from the energies of collinear orders, with the relaxed crystal held. 15 runs were made, in cells of up to 72 atoms. The k-meshes have 12 to 24 points.", "The magnons are from linear spin-wave theory without anisotropy.", "Without a U, this fit gave KCuF₃ five times its measured temperature, so with spins on Cu its temperatures may be far too high.", "The Curie–Weiss temperature is much rougher than an ordering temperature, and can have the wrong sign where couplings compete.", "A coupling's neighbours are the number of such pairs that an atom of its first site has, on average.", "With the same couplings, quantum spins S would have mean-field and Curie–Weiss temperatures (S + 1)/S times as large as these classical ones.", "With a U the couplings and magnons may still be too strong. Classical spins order too low, which can hide that in the temperature.", "The remaining notes are on the crystal's structure and ground state.", "Ho is calculated as trivalent, with its 4f electrons held in the core, so their moment and levels are left out. Its PAW file is pslibrary's, regenerated with an added f projector that was set by agreement with VASP.", "In our tests on ten oxides and oxychlorides of divalent Cu, the gap in r²SCAN with a U missed measured ones by 0.4 eV on average, and was from 1.0 too narrow to 0.4 too wide.", "r²SCAN+U can choose the wrong magnetic order, or give one to a crystal that really has none."], "structure": {"cell": {"a": 12.109, "b": 5.638, "c": 7.105}, "sites": [["Ba", "4c", 0.0954, 0.25, 0.0698], ["Ho", "4c", 0.2119, 0.25, 0.616], ["Ho", "4c", 0.426, 0.25, 0.8972], ["Cu", "4c", 0.3399, 0.25, 0.286], ["O", "4c", 0.3995, 0.25, 0.5827], ["O", "8d", 0.0677, 0.5059, 0.6635], ["O", "8d", 0.2275, 0.0037, 0.3569]], "relaxed_in": "r²SCAN+U (U = 3 eV on Cu)", "starting_structure": "a measured one from the Crystallography Open Database"}, "values": {"neel_temperature_without_4f_moments_K": null, "mean_field_temperature_without_4f_moments_K": 28, "curie_weiss_temperature_without_4f_moments_K": -30, "model_keeps_the_order": true, "magnon_bandwidth_meV": 15, "fastest_magnon_speed_km_per_s": 12, "slowest_magnon_speed_km_per_s": 1.3, "mean_spins_with_what_they_induce_μB": {"Cu": 1.0}, "chief_couplings": [{"pair": "Cu–Cu", "distance_Å": 5.03, "neighbours": 4, "spins": "half opposed", "J_meV": 0.07}, {"pair": "Cu–Cu", "distance_Å": 5.64, "neighbours": 2, "spins": "opposed", "J_meV": -1.01}, {"pair": "Cu–Cu", "distance_Å": 6.08, "neighbours": 2, "spins": "parallel", "J_meV": -0.02}, {"pair": "Cu–Cu", "distance_Å": 6.28, "neighbours": 2, "spins": "half opposed", "J_meV": -0.4}, {"pair": "Cu–Cu", "distance_Å": 7.1, "neighbours": 2, "spins": "opposed", "J_meV": -0.02}, {"pair": "Cu–Cu", "distance_Å": 8.29, "neighbours": 4, "spins": "opposed", "J_meV": -1.27}]}, "ground_state": {"method": "r²SCAN+U", "program": "our DFT code", "energy_above_hull_meV_per_atom": 0, "magnetic_order_without_4f_moments": "antiferromagnetic"}, "notes_on_the_results": {"notes": ["They are fitted to E = −Σ J e·e over pairs of unit vectors, so a positive J favours parallel spins. There are 7 couplings, out to 8.3 Å, which take in those of longer bonds. Of the couplings, 1 is too small to tell from none, and taken as none. The fit misses the energies by 0.02 meV per spin, where those energies span 7.4 meV per spin. The 4f spins of Ho are left out, since those electrons are held in the core. So these results are for the other spins alone. In the real crystal the 4f spins couple to those, which can change the order, its temperature and its magnons, most where the other spins' own couplings are weak.", "All of one atom's couplings add up to: Cu +7.12 meV. In such a sum each counts as positive where it favours this order. In the model, parallel spins lie 7.4 meV per spin above this order, with the structure held.", "In the model this order is stable against every small turn, so no spiral, canting or other order lies lower.", "In a classical Monte Carlo (UppASD) it orders at 17 K, against 28 K in mean field. In one direction the order has next to no stiffness, so the Monte Carlo's figure depends much on the shape of the sample that was simulated, and isn't given as a value."]}, "run_times": {"this_property": ["Our DFT code, r²SCAN+U single point, 15 runs (spin-polarised): from 14 s (36 atoms, 24 k-points) to 55 s (72 atoms, 16 k-points) on 16 vCPUs (AMD EPYC), summing to 8.0 min.", "UppASD, classical Heisenberg Monte Carlo temperature scan with the model's ground state and spin waves (8 spins and 64 couplings per cell, supercells of some thousands of spins): 33 s on 16 vCPUs (Intel Xeon).", "Together these used 2.3 vCPU-hours."]}}